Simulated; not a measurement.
{"material": "Zr₃Ir on 4H-SiC(0001)", "family": "contacts to silicon carbide", "design": {"semiconductor": "4H-SiC", "face": "(0001)", "contact": "Zr3Ir"}, "name": "Zr₃Ir on 4H-SiC(0001)", "semiconductor": "4H-SiC", "semiconductor_face": "(0001)", "contact": "Zr3Ir", "contact_structure": "relaxed from COD 2020030", "contact_space_group": "I-42m", "spin": "none, so any magnetic order is left out", "terminating_element": null, "segregated_element": null, "method": "Periodic cells of alternating semiconductor and contact, each with two interfaces and its own orientation of the contact, which takes the strain. The learned potential PET-MAD chose each cell's endings and arrangement. Our DFT code then relaxed all but the semiconductor's middle in r²SCAN (PAW, 480 eV). A barrier joins r²SCAN's Fermi level to the bulk's HSE06 band edges through the electrostatic potential in that middle, with spin–orbit coupling in the valence edge. It is the named face's, and the interface energy is the mean of that face's and the opposite one's. The interface energy is against the bulk semiconductor and the strained contact, whose strain energy is the learned potential's, at the chemical potentials given, and against the pure element for any added atoms. A relaxation has settled once its forces are under 0.12 eV/Å and the next step promises under 0.03 eV, or once they are under 0.35 eV/Å and two steps have gained under 0.03 eV.", "check_against_measurements": {"summary": "This method failed its comparison with measurements on such contacts. Against 8 published barriers of cleanly laid or reacted contacts on bare 6H-SiC, it was 0.39 eV off (root mean square), and 0.18 eV too high on average. Seven more, on oxygen-covered 3C-SiC, were 0.71 eV too low. Over all 15, the difference between two contacts was 0.51 eV off, which is worse than the 0.41 eV of predicting none, and had the right sign in only 12 of 23 pairs that differ by 0.2 eV or more. Most compounds, and interface energies, are unchecked. The calculated gaps are 0.11 to 0.14 eV under the measured ones in Hara's thesis (Kyoto University). So these values are this method's, and aren't known to be a real contact's.", "properties": {}}, "notes": ["with one cell, the barrier is that of the arrangement found, and another search could give a different one", "on this polar face the barrier is rough, as the potential's slope in the semiconductor's middle is followed in a straight line to the face", "every interface is clean and at 0 K; the search lets the outer 3 to 4 Å of each crystal mix, which for a reactive metal can take up most or all of the contact, as that may be only 11 Å thick", "the search is short and can miss the lowest arrangement, and the barriers have no image lowering or band bending", "the k-mesh is shifted to leave out the zone's centre, so states at a band's very edge aren't sampled; a negative barrier means that the Fermi level lies in the band, and its size is rough", "VASP supplied the band edges' small steps from the k-mesh to the true extrema, and the spin–orbit shift", "the search could add or remove outer atoms, so the element that meets the contact needn't be the one that usually ends this face"], "electron_barrier_eV": 0.85, "hole_barrier_eV": 2.29, "hse06_band_gap_eV": 3.14, "interface_energy_J_per_m2": 0.59, "values_are": "means over the cells", "cells_without_a_result": 0, "barrier_standard_error_eV": 0.27, "barrier_standard_error_is": "from the 0.27 eV by which such a contact's cells usually scatter", "chemical_potentials_against_the_elements_eV": {"Si": -0.36, "C": -0.36, "Zr": -0.39, "Ir": -1.16}, "cells": [{"contact_face": "(110)", "contact_strains_percent": [1.0, -6.9], "area_angstrom2": 41.0, "formula": "C45Ir9Si45Zr28", "electron_barrier_eV": 0.85, "hole_barrier_eV": 2.29, "interface_energy_J_per_m2": 0.59, "rough_electron_barrier_at_the_opposite_face_eV": 0.77, "k_mesh": [6, 4, 1], "largest_force_eV_per_angstrom": 0.071, "relaxation_settled": true, "thickest_mixed_layer_angstrom": 0.0, "contact_atoms": 37, "contact_atoms_over_3.6_angstrom_from_the_semiconductors": 27, "structure_from_the_learned_potential": {"lattice_angstrom": [[0.0, 5.327, 0.0], [-7.689, -2.664, 0.0], [3.069, 1.757, 40.666]], "species": ["Zr", "Zr", "Zr", "Ir", "Ir", "Zr", "Zr", "Zr", "Zr", "Zr", "C", "C", "C", "C", "C", "Si", "Si", "Si", "Si", "Si", "C", "C", "C", "C", "C", "Si", "Si", "Si", "Si", "Si", "C", "C", "C", "C", "C", "Si", "Si", "Si", "Si", "Si", "C", "C", "C", "C", "C", "Si", "Si", "Si", "Si", "Si", "C", "C", "C", "C", "C", "Si", "Si", "Si", "Si", "Si", "C", "C", "C", "C", "C", "Si", "Si", "Si", "Si", "Si", "C", "C", "C", "C", "C", "Si", "Si", "Si", "Si", "Si", "C", "C", "C", "C", "C", "Si", "Si", "Si", "Si", "Si", "C", "C", "C", "C", "C", "Si", "Si", "Si", "Si", "Si", "Ir", "Zr", "Zr", "Zr", "Zr", "Zr", "Ir", "Ir", "Zr", "Zr", "Zr", "Zr", "Zr", "Zr", "Ir", "Ir", "Zr", "Zr", "Zr", "Zr", "Zr", "Zr", "Ir", "Ir", "Zr", "Zr", "Zr"], "cartesian_positions_angstrom": [[-6.15, 0.764, -15.06], [-3.428, 2.207, -14.83], [-1.18, 4.868, -14.829], [-3.871, -0.452, -14.378], [-0.738, 2.209, -14.373], [-6.15, -1.825, -12.511], [-4.636, 0.884, -12.096], [-7.665, 0.884, -12.095], [-1.57, 0.902, -12.098], [-3.044, 3.567, -12.1], [-4.622, 2.677, -10.409], [-7.686, -2.65, -10.409], [-6.153, -0.004, -10.402], [-3.092, -0.015, -10.367], [-1.526, 2.648, -10.367], [-6.153, 1.803, -9.77], [-7.66, -0.901, -9.75], [-4.645, -0.901, -9.751], [-3.082, 1.774, -9.744], [-1.535, 4.437, -9.743], [-6.152, 1.772, -7.883], [-7.688, -0.891, -7.87], [-4.617, -0.892, -7.87], [-3.08, 1.775, -7.87], [-1.535, 4.439, -7.87], [-4.617, 0.884, -7.239], [-7.686, 0.885, -7.238], [-1.536, 0.888, -7.235], [-3.078, 3.552, -7.236], [-6.152, -1.781, -7.233], [-1.538, 0.888, -5.352], [-6.151, -1.778, -5.351], [-7.688, 0.887, -5.353], [-3.075, 3.551, -5.352], [-4.615, 0.887, -5.354], [-7.689, -0.889, -4.72], [-4.614, -0.889, -4.72], [-6.151, 1.775, -4.719], [-1.537, 4.438, -4.721], [-3.076, 1.775, -4.721], [-7.69, -0.888, -2.836], [-4.614, -0.888, -2.836], [-6.152, 1.776, -2.836], [-1.538, 4.44, -2.836], [-3.076, 1.776, -2.836], [-6.152, 0.0, -2.205], [-3.076, 0.0, -2.205], [-4.614, 2.664, -2.205], [0.0, 0.0, -2.205], [-1.538, 2.664, -2.205], [-6.152, 0.0, -0.312], [-3.076, 0.0, -0.312], [-4.614, 2.664, -0.312], [0.0, 0.0, -0.312], [-1.538, 2.664, -0.312], [-7.69, -0.888, 0.312], [-4.614, -0.888, 0.312], [-6.152, 1.776, 0.312], [-1.538, 4.44, 0.312], [-3.076, 1.776, 0.312], [-7.69, -0.888, 2.199], [-4.614, -0.888, 2.199], [-6.152, 1.776, 2.199], [-1.538, 4.44, 2.199], [-3.076, 1.776, 2.199], [-1.538, 0.888, 2.83], [-6.152, -1.776, 2.83], [-7.69, 0.888, 2.83], [-3.076, 3.552, 2.83], [-4.614, 0.888, 2.83], [-1.535, 0.89, 4.733], [-6.156, -1.78, 4.732], [-7.682, 0.884, 4.732], [-3.076, 3.559, 4.726], [-4.615, 0.89, 4.732], [-7.687, -0.889, 5.356], [-4.622, -0.889, 5.34], [-6.151, 1.774, 5.357], [-1.528, 4.437, 5.338], [-3.075, 1.786, 5.336], [-3.074, 1.79, 7.228], [-1.521, 4.438, 7.233], [-4.628, -0.892, 7.235], [-6.154, 1.776, 7.271], [-7.687, -0.886, 7.27], [-3.076, 0.0, 7.788], [-1.538, 2.667, 7.869], [-4.612, 2.664, 7.869], [-6.151, 0.003, 7.895], [-7.688, 2.668, 7.896], [-3.078, -0.005, 9.61], [-1.541, 2.66, 9.805], [-4.613, 2.66, 9.805], [-6.151, 0.008, 9.835], [-7.692, -2.656, 9.835], [-3.076, 1.732, 10.333], [-1.567, 4.447, 10.347], [-4.585, -0.882, 10.35], [-7.691, -0.873, 10.454], [-6.15, 1.79, 10.455], [-3.071, -0.034, 12.027], [-4.534, 2.67, 12.67], [-1.614, 2.668, 12.671], [-6.124, 0.022, 12.661], [-0.028, 0.022, 12.661], [-3.078, -0.075, 14.485], [-0.82, 1.34, 15.14], [-5.336, 1.336, 15.146], [-0.304, 3.984, 15.597], [-5.852, -1.344, 15.601], [-3.081, 2.585, 16.221], [-3.083, -0.091, 17.616], [-0.348, 1.322, 17.943], [-5.815, 1.319, 17.947], [-0.799, 3.973, 18.417], [-5.366, -1.358, 18.423], [-3.084, 2.546, 19.374], [-4.528, 0.059, 20.792], [-7.638, 0.04, 20.758], [-6.221, 2.703, 20.762], [-1.636, 0.063, 20.797], [-3.079, 2.544, 22.346], [-0.866, 4.012, 23.12], [-5.292, -1.316, 23.122], [-0.325, 1.335, 23.56], [-5.835, 1.335, 23.565], [-3.08, -0.103, 24.32]]}, "structure_relaxed_in_r2scan": {"lattice_angstrom": [[0.0, 5.327, 0.0], [-7.689, -2.664, 0.0], [3.068, 1.767, 40.691]], "species": ["Zr", "Zr", "Zr", "Ir", "Ir", "Zr", "Zr", "Zr", "Zr", "Zr", "C", "C", "C", "C", "C", "Si", "Si", "Si", "Si", "Si", "C", "C", "C", "C", "C", "Si", "Si", "Si", "Si", "Si", "C", "C", "C", "C", "C", "Si", "Si", "Si", "Si", "Si", "C", "C", "C", "C", "C", "Si", "Si", "Si", "Si", "Si", "C", "C", "C", "C", "C", "Si", "Si", "Si", "Si", "Si", "C", "C", "C", "C", "C", "Si", "Si", "Si", "Si", "Si", "C", "C", "C", "C", "C", "Si", "Si", "Si", "Si", "Si", "C", "C", "C", "C", "C", "Si", "Si", "Si", "Si", "Si", "C", "C", "C", "C", "C", "Si", "Si", "Si", "Si", "Si", "Ir", "Zr", "Zr", "Zr", "Zr", "Zr", "Ir", "Ir", "Zr", "Zr", "Zr", "Zr", "Zr", "Zr", "Ir", "Ir", "Zr", "Zr", "Zr", "Zr", "Zr", "Zr", "Ir", "Ir", "Zr", "Zr", "Zr"], "cartesian_positions_angstrom": [[-6.154, 0.727, -15.096], [-3.455, 2.206, -14.82], [-1.158, 4.887, -14.82], [-3.848, -0.443, -14.402], [-0.766, 2.233, -14.401], [-6.149, -1.81, -12.418], [-4.622, 0.866, -12.108], [-7.682, 0.858, -12.104], [-1.555, 0.897, -12.1], [-3.06, 3.569, -12.096], [-4.624, 2.671, -10.42], [-7.68, -2.656, -10.42], [-6.151, -0.004, -10.412], [-3.084, -0.007, -10.372], [-1.532, 2.656, -10.373], [-6.152, 1.797, -9.775], [-7.668, -0.899, -9.764], [-4.638, -0.898, -9.761], [-3.08, 1.775, -9.753], [-1.535, 4.439, -9.753], [-6.152, 1.774, -7.88], [-7.687, -0.89, -7.874], [-4.618, -0.89, -7.873], [-3.081, 1.778, -7.87], [-1.534, 4.442, -7.87], [-4.618, 0.886, -7.244], [-7.687, 0.886, -7.244], [-1.537, 0.891, -7.243], [-3.079, 3.554, -7.243], [-6.153, -1.779, -7.24], [-1.539, 0.889, -5.35], [-6.152, -1.778, -5.348], [-7.689, 0.887, -5.35], [-3.076, 3.553, -5.35], [-4.615, 0.887, -5.35], [-7.69, -0.888, -4.724], [-4.614, -0.888, -4.724], [-6.152, 1.775, -4.723], [-1.538, 4.44, -4.724], [-3.077, 1.776, -4.724], [-7.69, -0.888, -2.836], [-4.614, -0.888, -2.836], [-6.152, 1.776, -2.836], [-1.538, 4.44, -2.836], [-3.076, 1.776, -2.836], [-6.152, 0.0, -2.205], [-3.076, 0.0, -2.205], [-4.614, 2.664, -2.205], [0.0, 0.0, -2.205], [-1.538, 2.664, -2.205], [-6.152, 0.0, -0.312], [-3.076, 0.0, -0.312], [-4.614, 2.664, -0.312], [0.0, 0.0, -0.312], [-1.538, 2.664, -0.312], [-7.69, -0.888, 0.312], [-4.614, -0.888, 0.312], [-6.152, 1.776, 0.312], [-1.538, 4.44, 0.312], [-3.076, 1.776, 0.312], [-7.69, -0.888, 2.199], [-4.614, -0.888, 2.199], [-6.152, 1.776, 2.199], [-1.538, 4.44, 2.199], [-3.076, 1.776, 2.199], [-1.538, 0.888, 2.83], [-6.152, -1.776, 2.83], [-7.69, 0.888, 2.83], [-3.076, 3.552, 2.83], [-4.614, 0.888, 2.83], [-1.536, 0.891, 4.727], [-6.156, -1.779, 4.726], [-7.685, 0.885, 4.726], [-3.076, 3.559, 4.721], [-4.615, 0.89, 4.727], [-7.688, -0.888, 5.358], [-4.623, -0.889, 5.343], [-6.153, 1.775, 5.358], [-1.529, 4.439, 5.343], [-3.076, 1.786, 5.34], [-3.076, 1.79, 7.223], [-1.525, 4.438, 7.228], [-4.628, -0.89, 7.229], [-6.155, 1.777, 7.262], [-7.688, -0.887, 7.262], [-3.076, 0.001, 7.798], [-1.539, 2.667, 7.873], [-4.614, 2.666, 7.873], [-6.152, 0.005, 7.897], [-7.69, 2.668, 7.898], [-3.076, -0.004, 9.621], [-1.539, 2.663, 9.783], [-4.614, 2.662, 9.783], [-6.154, 0.01, 9.816], [-7.688, -2.654, 9.817], [-3.076, 1.748, 10.352], [-1.558, 4.443, 10.373], [-4.596, -0.885, 10.369], [-7.697, -0.869, 10.462], [-6.146, 1.794, 10.464], [-3.083, -0.009, 11.999], [-4.555, 2.678, 12.717], [-1.584, 2.678, 12.717], [-6.137, 0.003, 12.671], [-0.016, 0.002, 12.671], [-3.07, -0.061, 14.468], [-0.827, 1.348, 15.146], [-5.337, 1.36, 15.148], [-0.327, 3.99, 15.59], [-5.839, -1.317, 15.595], [-3.086, 2.6, 16.228], [-3.077, -0.067, 17.52], [-0.356, 1.314, 17.967], [-5.81, 1.322, 17.959], [-0.808, 3.966, 18.437], [-5.347, -1.355, 18.432], [-3.086, 2.549, 19.358], [-4.528, 0.013, 20.793], [-7.588, -0.014, 20.773], [-6.256, 2.648, 20.765], [-1.62, 0.052, 20.79], [-3.078, 2.544, 22.346], [-0.847, 3.986, 23.108], [-5.304, -1.336, 23.126], [-0.354, 1.336, 23.573], [-5.801, 1.343, 23.573], [-3.071, -0.092, 24.225]]}}], "notes_on_the_results": {"notes": ["the chemical potentials given are in the middle of the range that the two crystals allow; the search could add or remove atoms at those, as if from a reservoir, and the interface energy includes what that gained; had the two crystals been their only source, with pure elements left over, the same cells would give about 0.7 J/m², or less if those elements reacted in turn"]}, "run_times": ["structure search with the learned potential PET-MAD, 2 runs (127 to 186 atoms): 646 to 941 s each on 16 vCPUs (AMD EPYC).", "r²SCAN relaxation in our DFT code (127 atoms): 219 s on 16 vCPUs (AMD EPYC).", "r²SCAN single point in our DFT code (127 atoms): 381 s on 16 vCPUs (AMD EPYC)."]}